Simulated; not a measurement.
{"formula": "Ta2VO6", "space_group": "P-31m", "property": "magnetic ordering temperature, exchange couplings and magnons", "method": {"name": "r²SCAN+U (U = 1 eV on V) fit to collinear orders' energies, with a classical Monte Carlo", "program": "The DFT code and UppASD 6.0.2", "known_error": "On oxides and fluorides with a U it was mostly too low, and came within a quarter of the measured ordering temperature for 7 of 9 in our first test but only 1 of 11 in a second, where it gave 0.1 to 2 times the measured one, and it was far too high for a ferromagnetic iodide."}, "notes": ["The couplings are from the energies of collinear orders, with the relaxed crystal held. 18 runs were made, in cells of up to 36 atoms. The k-meshes have 24 to 48 points.", "The magnons are from linear spin-wave theory without anisotropy.", "The Curie–Weiss temperature is much rougher than an ordering temperature, and can have the wrong sign where couplings compete.", "A coupling's neighbours are the number of such pairs that an atom of its first site has, on average.", "With the same couplings, quantum spins S would have mean-field and Curie–Weiss temperatures (S + 1)/S times as large as these classical ones.", "With a U the couplings and magnons may still be too strong. Classical spins order too low, which can hide that in the temperature.", "The values leave out spin–orbit coupling.", "The remaining notes are on the crystal's structure and ground state.", "In our tests on oxides, the gap in r²SCAN with a U missed measured ones by 0.5 eV on average, and was about as often too wide as too narrow.", "r²SCAN+U can choose the wrong magnetic order, or give one to a crystal that really has none."], "caution": "Some of these results are doubtful; see the notes after them.", "structure": {"cell": {"a": 5.214, "c": 4.507}, "sites": [["Ta", "2c", "1/3", "2/3", 0], ["V", "1b", 0, 0, 0.5], ["O", "6k", 0.3531, 0, 0.2332]], "relaxed_in": "r²SCAN+U (U = 1 eV on V)", "starting_structure": "a calculated one from the Alexandria database"}, "values": {"neel_temperature_K": 9.9, "mean_field_temperature_K": 14, "curie_weiss_temperature_K": -6.5, "model_keeps_the_order": true, "magnon_bandwidth_meV": 2.8, "fastest_magnon_speed_km_per_s": 1.2, "slowest_magnon_speed_km_per_s": 0.79, "mean_spins_with_what_they_induce_μB": {"V": 3.0}, "chief_couplings": [{"pair": "V–V", "distance_Å": 4.51, "neighbours": 2, "spins": "opposed", "J_meV": -1.0}, {"pair": "V–V", "distance_Å": 5.21, "neighbours": 6, "spins": "parallel", "J_meV": 0.16}, {"pair": "V–V", "distance_Å": 6.89, "neighbours": 6, "spins": "opposed", "J_meV": -0.29}, {"pair": "V–V", "distance_Å": 6.89, "neighbours": 6, "spins": "opposed", "J_meV": 0.18}]}, "measured": ["Measured on Ta2VO6 (P42/mnm): Néel temperature 21 K (give or take 1)."], "ground_state": {"method": "r²SCAN+U", "program": "dft", "energy_above_hull_meV_per_atom": 88, "magnetic_order": "antiferromagnetic"}, "notes_on_the_results": {"notes": ["Some of its fitted couplings may be false, so none of these values can be relied on.", "They are fitted to E = −Σ J e·e over pairs of unit vectors, so a positive J favours parallel spins. There are 6 couplings, out to 9.0 Å, which take in those of longer bonds. Of the couplings, 2 are too small to tell from none, and taken as none. The fit misses the energies by 0.02 meV per spin, where those energies span 2.9 meV per spin.", "All of one atom's couplings add up to: V +3.66 meV. In such a sum each counts as positive where it favours this order. In the model, parallel spins lie 2.7 meV per spin above this order, with the structure held.", "In the model this order is stable against every small turn, so no spiral, canting or other order lies lower.", "The fit has strong couplings of opposite signs at about 6.9 Å. They may stand in for a longer bond that it lacks, in which case its ordering temperature and magnons may be far off.", "The remaining notes are on the crystal's structure and ground state.", "The crystal lies 88 meV per atom above another structure of this formula, a measured one (COD 1001151) in space group P4_2/mnm."]}, "run_times": {"this_property": ["r²SCAN+U single point, 6 runs (18 atoms, spin-polarised): from 11 s to 26 s (both of those: 48 k-points) on 4 vCPUs (AMD EPYC), summing to 1.8 min.", "r²SCAN+U single point, 12 runs (36 atoms, spin-polarised): from 11 s to 20 s (both of those: 24 k-points) on 16 vCPUs (AMD EPYC), summing to 3.1 min.", "UppASD, classical Heisenberg Monte Carlo temperature scan with the model's ground state and spin waves (2 spins and 20 couplings per cell, supercells of some thousands of spins): 30 s on 16 vCPUs (AMD EPYC).", "Together these used 65 vCPU-minutes."]}}